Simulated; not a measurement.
{"formula": "K2LiInMo3O12", "space_group": "P2_1", "property": "relaxed structure and formation energy", "method": {"name": "r²SCAN", "program": "dft", "known_error": "On oxides and halides in our tests, it missed measured formation enthalpies by 0.07 eV per atom and volumes by 1% on average. Its competing phases and elements may have used any of our builds. Put on one zero, their energies agreed within 0.13 meV per atom in nine of ten, but about one magnetic run in fifty ended in another state."}, "notes": ["A learned potential took the relaxation's first steps, and DFT finished it. No distortion of lower symmetry was looked for, except any that an order of spins or orbitals brings, so the crystal may be unstable against one.", "The hull is built from a list of measured and predicted phases of these elements, in the same method. Most of those were relaxed by a learned potential and then loosely by DFT, which in a few left the potential's cell as it was.", "In our tests the cohesive energies of 22 transition metals missed by 0.4 eV per atom on average, and a compound carries its elements' errors in proportion.", "A label such as K1 counts that element's sites, in the structure's order.", "Our list of phases has no other structure of this formula, so none was compared.", "In a wide-gap oxide of Ti, V, Nb, Ta, Mo or W, the gap in r²SCAN is typically 0 to 15% below the measured edge of absorption, by our tests."], "caution": "Some of these results are doubtful; see the notes after them.", "structure": {"cell": {"a": 7.009, "b": 9.278, "c": 10.191, "beta": 107.4}, "sites": [["K", "2a", 0.0941, -0.0567, 0.0927], ["K", "2a", 0.3351, 0.5, 0.7068], ["Li", "2a", 0.4546, 0.1503, 0.6298], ["In", "2a", 0.2238, 0.9072, 0.7604], ["Mo", "2a", 0.0709, 0.7145, 0.4256], ["Mo", "2a", 0.3021, 0.3285, 0.3119], ["Mo", "2a", 0.4513, 0.2176, 0.9545], ["O", "2a", 0.0322, 0.8749, 0.3343], ["O", "2a", 0.0633, 0.3974, 0.2095], ["O", "2a", 0.122, 0.7469, 0.6059], ["O", "2a", 0.1438, 0.0987, 0.6378], ["O", "2a", 0.2824, 0.6276, 0.4078], ["O", "2a", 0.2808, 0.3505, 0.9596], ["O", "2a", 0.3221, 0.3071, 0.4861], ["O", "2a", 0.3355, 0.727, 0.8946], ["O", "2a", 0.3331, 0.0432, 0.9399], ["O", "2a", 0.3293, 0.1594, 0.247], ["O", "2a", 0.4671, 0.7546, 0.1888], ["O", "2a", 0.4926, 0.9372, 0.7049]], "relaxed_in": "r²SCAN", "before_relaxation": {"source": "a measured one from the Crystallography Open Database", "space_group": "P2_1", "cell": {"a": 7.009, "b": 9.227, "c": 10.129, "beta": 107.4}, "sites": [["K", "2a", 0.0462, 0, 0.0794], ["K", "2a", 0.3403, 0.5039, 0.703], ["Li", "2a", 0.4488, 0.1553, 0.6279], ["In", "2a", 0.2216, 0.9101, 0.7619], ["Mo", "2a", 0.0717, 0.7217, 0.4209], ["Mo", "2a", 0.3045, 0.3344, 0.3117], ["Mo", "2a", 0.4518, 0.2192, 0.9582], ["O", "2a", 0.0304, 0.8803, 0.3273], ["O", "2a", 0.0641, 0.3997, 0.2083], ["O", "2a", 0.1223, 0.7556, 0.6006], ["O", "2a", 0.1404, 0.1034, 0.6407], ["O", "2a", 0.2831, 0.6357, 0.4034], ["O", "2a", 0.2859, 0.3528, 0.9697], ["O", "2a", 0.3228, 0.314, 0.4867], ["O", "2a", 0.3293, 0.7253, 0.8933], ["O", "2a", 0.3313, 0.0455, 0.9432], ["O", "2a", 0.3317, 0.1635, 0.2506], ["O", "2a", 0.4743, 0.756, 0.1877], ["O", "2a", 0.4909, 0.9414, 0.7057]]}}, "values": {"formation_energy_eV_per_atom": -2.207, "energy_above_hull_meV_per_atom": 0, "cohesive_energy_eV_per_atom": 5.19, "band_gap_eV": 4.25, "gap_is_direct": false, "least_direct_gap_eV": 4.3, "density_g_per_cm3": 3.57, "volume_Å3_per_atom": 16.64, "magnetic_order": "none", "dimensions_of_bonding": 3, "is_polar": true, "nearest_neighbours_Å": {"Mo–O": 1.73, "Li–O": 2.0, "In–O": 2.13, "K–O": 2.66}, "neighbours": {"K1": "6 O at 2.66 to 3.05 Å [1 more O at 3.61 Å]", "K2": "8 O at 2.70 to 3.19 Å [1 more O at 3.68 Å]", "Li": "5 O at 2.00 to 2.26 Å [LiO₅ square pyramid]", "In": "6 O at 2.13 to 2.16 Å [InO₆ octahedron, angles 81 to 100°]", "Mo1, Mo2 and Mo3": "4 O at 1.73 to 1.81 Å [MoO₄ tetrahedron, angles 106 to 114°]", "O1 and O10": "1 Mo at 1.73 to 1.74 Å and 2 K at 2.70 to 2.77 Å", "O2, O3, O8 and O9": "1 Mo at 1.79 to 1.80 Å, 1 In at 2.13 to 2.16 Å (Mo–O–In 129 to 143°) and 1 K at 2.76 to 2.98 Å", "O4 and O12": "1 Mo at 1.80 to 1.81 Å, 1 In at 2.14 to 2.15 Å and 1 Li at 2.11 to 2.26 Å", "O5 and O7": "1 Mo at 1.74 to 1.75 Å, 1 Li at 2.00 to 2.08 Å and 1 K at 2.85 to 3.19 Å", "O6": "1 Mo at 1.73 Å and 2 K at 2.66 and 3.05 Å", "O11": "1 Mo at 1.75 Å, 1 Li at 2.01 Å and 2 K at 2.71 and 3.05 Å"}, "shortest_distances_of_other_pairs_Å": {"Li–In": 3.28, "Li–Mo": 3.37, "K–Li": 3.5, "K–Mo": 3.53, "In–Mo": 3.57, "K–In": 3.77, "K–K": 3.95}, "lowest_mixture_of_other_formulas": [{"formula": "KInMo2O8", "space_group": "Pnma", "share_of_atoms": 0.474, "formation_energy_eV_per_atom": -2.138, "structure_is_from": "the Materials Project"}, {"formula": "K5InMo4O16", "space_group": "C2/c", "share_of_atoms": 0.342, "formation_energy_eV_per_atom": -2.232, "structure_is_from": "the Materials Project"}, {"formula": "Li2MoO4", "space_group": "R-3", "share_of_atoms": 0.184, "formation_energy_eV_per_atom": -2.323, "structure_is_from": "the Materials Project"}], "energy_above_that_mixture_meV_per_atom": -3}, "measured": ["Measured at an unlisted temperature: a = 7.009 Å, b = 9.227 Å, c = 10.129 Å and β = 107.40° (Khal’baeva et al., Journal of Solid State Chemistry, 2012; COD 1563031). The relaxed volume is 1.2% larger. In the measured cell, the relaxed fractional coordinates put the farthest atom 0.56 Å from its measured place.", "Measured: volume 16.45 Å³/atom (296 K, diffraction)."], "notes_on_the_results": {"notes": ["The crystal's relaxation moved far from the starting structure.", "Through its 5 O, Li shares an edge with 1 In, and corners with 5 Mo. Through its 6 O, In shares an edge with 1 Li, and corners with 6 Mo. Through their 4 O, Mo1 and Mo2 each share corners with 2 Li and 2 In. Through its 4 O, Mo3 shares corners with 1 Li and 2 In. That count leaves out K.", "The formation energy is relative to bcc K, bcc Li, tetragonal In, bcc Mo and O₂ molecules.", "The relaxed crystal is itself among the listed phases, one from the Materials Project, and the Materials Project or the COD lists a sample in its space group.", "No moments survive from a start with parallel spins.", "The band gap is indirect, from the zone-boundary point k = (0.5, 0, −0.5) to Γ. The least direct gap lies at Γ. Here k is in the reciprocal axes of the conventional cell."]}, "run_times": {"relaxation_and_ground_state": ["The learned potential PET-MAD, first guess at the structure, which DFT may not use (38 atoms): 20 s on 4 vCPUs (AMD EPYC).", "r²SCAN single point, 2 runs (38 atoms): 27 s (20 k-points, spin-polarised) and 28 s (60 k-points) on 16 vCPUs (AMD EPYC).", "r²SCAN relaxation (38 atoms, 20 k-points, 9 steps): 33 s on 16 vCPUs (AMD EPYC).", "r²SCAN single point with band energies, 2 runs (38 atoms, 20 k-points): 27 s (bands at 26 k-points) and 43 s (bands at 68 k-points) on 16 vCPUs (AMD EPYC).", "Together these used 43 vCPU-minutes."]}}